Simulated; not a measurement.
{"formula": "CuAuSe4", "space_group": "P2_1/m", "property": "point defect", "of": {"defect": "Sb on Se's site", "site": ["Se", "4f", 0.1038, 0.4995, 0.3054]}, "method": {"name": "r²SCAN supercell at one k-point, searched from several starting structures in PBEsol, corrected for its size, and set against HSE06's band edges", "program": "VASP 6.6.1, with our DFT code for the band edges and the permittivity, and pydefect 0.10.1 for the correction", "known_error": "Twenty-four acceptors' levels were 0.26 eV from measured ones on average, and mostly too deep; formation energies were 0.5 eV off for Schottky and Frenkel pairs, nearly all in halides, and a like calculation of neutral oxygen vacancies was 0.8 eV off."}, "notes": ["Only the nearest neighbours are listed, so longer bonds may be left out.", "The remaining notes are on the crystal's structure and ground state.", "r²SCAN puts Cu's and Ag's filled d levels too high, so such a compound's gap is typically 0.6 to 1.1 eV too narrow, and can close."], "values": {"host_band_gap_eV": 0.48, "stable_charges": [0, -1], "transition_levels": [{"charges": "0/-1", "above_valence_band_eV": 0.08, "below_conduction_band_eV": 0.4}], "formation_energy_with_fermi_level_at_valence_band_top_eV": {"0": 1.52, "-1": 1.59}, "formation_energy_with_fermi_level_in_mid_gap_eV": 1.35, "growth_for_these_energies": {"favours_the_defect": "most", "chemical_potentials_from_elements_at_0_K_eV": {"Sb": -0.7, "Se": -0.01}, "in_equilibrium_with": ["solid AuSe from the Materials Project", "solid CuSe from our own calculations", "solid Sb₂Se₃ from the Materials Project"]}, "unpaired_electrons": {"0": 1, "-1": 0}}, "structure": {"cell": {"a": 4.488, "b": 7.453, "c": 8.124, "beta": 93.62}, "sites": [["Cu", "2e", 0.4605, 0.25, 0.3385], ["Au", "2a", 0, 0, 0], ["Se", "2e", 0.5676, 0.25, 0.632], ["Se", "2e", 0.6541, 0.25, 0.0675], ["Se", "4f", 0.1038, 0.4995, 0.3054]], "relaxed_in": "r²SCAN", "starting_structure": "a measured one from the Crystallography Open Database"}, "ground_state": {"method": "r²SCAN", "program": "our DFT code", "energy_above_hull_meV_per_atom": 0, "magnetic_order": "none"}, "notes_on_the_results": {"notes": ["Charges from +1 to −1 were calculated, in a supercell of 48 atoms whose images lie 11.0 Å apart. There, at one mean-value k-point, away from Γ, VASP relaxed ten defect structures with PBEsol, and then, with r²SCAN, the best at each charge that the defect held. A relaxation stops, often at its first step in the second functional, once it is predicted to gain under 4 meV more in the first or 8 meV in the second, and that gain is counted. One that runs out of steps may have up to 50 meV left. The size correction (after Kumagai and Oba) uses a static permittivity of 12 to 22 by axis. Of three sites it is on the one that is lowest at a charge of −1, by 0.07 and 0.19 eV in PBEsol. Its other charges were started only there, and on another site its levels may differ.", "Aligned by the mean electrostatic potential, HSE06's valence-band top lies 0.36 eV below r²SCAN's, and its conduction-band bottom 0.02 eV above r²SCAN's, whose gap is 0.10 eV with the supercell's settings. These values leave out spin–orbit coupling, which widens the ground state's gap by 0.02 eV. Unless it is said below, a deep level stays put while those edges move, so its depth changes by that edge's shift.", "At a charge of 0 the hole has a wide orbital made of the band's own states, so that hole's energy is counted from the valence-band top, and moves with it from r²SCAN to HSE06.", "At a charge of −1, it has 2 Cu at 2.63 to 3.20 Å, 2 Se at 2.63 to 3.14 Å and 1 Au at 2.67 Å, where Se had 1 Se at 2.41 Å, 1 Cu at 2.46 Å and 1 Au at 2.50 Å, and lies 0.3 Å off the site. At a charge of 0, with one unpaired electron and 34% of the atoms' spin on one Sb and one Cu, it has 2 Se at 2.64 to 3.16 Å, 1 Au at 2.67 Å and 2 Cu at 2.69 to 3.18 Å, where Se had 2 Se at 2.41 to 3.35 Å, 1 Cu at 2.46 Å and 1 Au at 2.50 Å."]}, "run_times": {"this_property": ["Our DFT code, r²SCAN single point (12 atoms, 45 k-points): 13 s on 4 vCPUs (Intel Xeon).", "Our DFT code, HSE06 single point with band energies (12 atoms, 54 k-points, bands at 8 k-points): 5.4 min on 16 vCPUs (Intel Xeon).", "Our DFT code, HSE06 single point (12 atoms, 54 k-points): 2.1 min on 16 vCPUs (Intel Xeon).", "Our DFT code, r²SCAN single point with band energies (12 atoms, 72 k-points, bands at 4 k-points): 19 s on 4 vCPUs (Intel Xeon).", "Our DFT code, r²SCAN DFPT Γ-point phonons, permittivity and Born charges with their ground state (12 atoms, 160 k-points, further k-points of its own for the field's response): 6.1 min on 16 vCPUs (AMD EPYC).", "pydefect, finite-size charge corrections, 9 runs: 2 to 4 s each on 4 vCPUs, summing to 26 s.", "Its runs, timed or not, include those on the perfect crystal, and any on an element, but not those behind its hull of competing phases."]}}